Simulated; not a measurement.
{"material": "amorphous Al₀.₉Si₀.₁O₁.₅₅ on SiGe", "family": "amorphous insulators on silicon, germanium and other cubic channels", "design": {"channel": "SiGe", "host": "Al", "guest": "Si", "share": 0.1, "nitrogen": 0}, "what": "one cell of amorphous Al₀.₉Si₀.₁O₁.₅₅", "formula": "Al44O76Si5", "method": "Quenched from the melt with the learned potential PET-MAD, which also gave the vibrations, and relaxed with its cell in r²SCAN (our DFT code). The gap with vibrations is from one snapshot, so its difference from the gap at rest is noisy. A gap is at Γ. It passes over one filled level for every 20 anions, and up to as many empty ones that are spread over fewer than ten atoms. Our DFT code is version 0.2.0, and VASP is version 6.6.1, in our patched build r10. PET-MAD gives forces in two ways, as the gradient of its energy and by a quicker direct prediction, which needn't agree with it. This cell was quenched with the gradient, and the glasses in the method's own check against measurements with the direct forces. The optical permittivity is from r²SCAN in VASP.", "check_against_measurements": {"summary": "This method failed its check, against internal photoemission from one group on 12 channels and photoemission from seven groups on silicon. Between channels, a change in the insulator's conduction edge over the channel's valence edge was 0.68 eV off (root mean square), where 0.5 was allowed and predicting no change gives 0.70. A change of insulator was 0.69 eV off for electrons, against 0.64, and 0.87 for holes, against 0.92. Without silica, both were about twice as far off as predicting no change. Against internal photoemission, the conduction edges of insulators other than silica lay 0.5 eV too low on silicon, on average, and 0.5 eV too high on germanium. Barriers for holes were 0.7 eV too high on average, and Al₂O₃'s and HfO₂'s on silicon 0.9 to 2.3 eV too high. Nine of the alloy channels weren't compared, SiGe among them. The channel's gap, which the barrier for electrons subtracts, is unchecked, as are the density, the permittivity and the bonds.", "properties": {}}, "caveats": ["By our own rule, a cell is partly crystallised if its cations' strongest Bragg peak is over half a perfect crystal's. Glassy ones have 0.15 to 0.4 of it, and some lie between.", "The hybrid's gaps of these glasses can miss those of real films by about 2 eV either way. Silica's is 9.9 eV against a measured 8.9 (Afanas'ev and Stesmans, 2000)."], "quench_ps": 13.8, "partly_crystallised": false, "density_g_cm3": 2.76, "optical_permittivity_zz": 2.531, "gap_ev": {"r2scan": 4.578, "hse06": 5.687, "dielectric_dependent_pbe0": 7.901, "dielectric_dependent_pbe0_with_vibrations": 7.637}, "cations": {"Al": {"anions_around": 4.432, "median_bond_angstrom": 1.8}, "Si": {"anions_around": 4.2, "median_bond_angstrom": 1.623}}, "largest_force_left_ev_angstrom": 0.033, "structure_from_learned_potential": {"lattice_angstrom": [[11.599, 0.0, 0.0], [0.0, 11.599, 0.0], [0.0, 0.0, 11.599]], "sites_fractional": [["O", 0.9341, 0.4624, 0.0461], ["O", 0.9533, 0.0494, 0.387], ["O", 0.2159, 0.9049, 0.046], ["O", 0.5009, 0.3316, 0.7473], ["Al", 0.1452, 0.6783, 0.357], ["O", 0.2225, 0.355, 0.0737], ["Al", 0.3344, 0.6309, 0.8048], ["O", 0.789, 0.6479, 0.0374], ["Al", 0.153, 0.0148, 0.9164], ["O", 0.0037, 0.6601, 0.4159], ["O", 0.6487, 0.8113, 0.1122], ["O", 0.5536, 0.1492, 0.6049], ["Al", 0.4045, 0.4372, 0.8117], ["O", 0.4844, 0.5733, 0.7766], ["Al", 0.202, 0.2672, 0.9406], ["O", 0.1161, 0.1293, 0.5486], ["Al", 0.0543, 0.2461, 0.765], ["Al", 0.1866, 0.7681, 0.102], ["Al", 0.4532, 0.9567, 0.8625], ["Al", 0.6835, 0.1697, 0.3809], ["Al", 0.5421, 0.7062, 0.7888], ["Si", 0.9958, 0.1218, 0.1135], ["Al", 0.8119, 0.3351, 0.5064], ["Al", 0.2602, 0.8687, 0.7546], ["O", 0.111, 0.9091, 0.8009], ["Al", 0.0496, 0.0168, 0.4917], ["Al", 0.6501, 0.1138, 0.9207], ["O", 0.1462, 0.3114, 0.6685], ["Al", 0.0311, 0.5089, 0.4437], ["O", 0.9018, 0.2219, 0.0747], ["O", 0.5138, 0.9508, 0.2523], ["Al", 0.2294, 0.2052, 0.5898], ["O", 0.8681, 0.8062, 0.78], ["O", 0.0307, 0.0391, 0.01], ["O", 0.7251, 0.3479, 0.6379], ["O", 0.0748, 0.3478, 0.8825], ["Al", 0.9919, 0.8741, 0.7171], ["Al", 0.6809, 0.3696, 0.2569], ["O", 0.8405, 0.5971, 0.273], ["O", 0.7631, 0.7652, 0.4675], ["O", 0.5536, 0.8881, 0.4732], ["O", 0.6592, 0.9629, 0.8406], ["Al", 0.5743, 0.9369, 0.1145], ["Al", 0.7223, 0.8312, 0.801], ["O", 0.2306, 0.723, 0.4866], ["O", 0.356, 0.1106, 0.4669], ["O", 0.292, 0.3255, 0.5173], ["O", 0.3142, 0.3054, 0.294], ["O", 0.491, 0.969, 0.7071], ["O", 0.4522, 0.9497, 0.0225], ["O", 0.3398, 0.5303, 0.9236], ["Al", 0.242, 0.2206, 0.1731], ["Al", 0.4212, 0.0493, 0.331], ["O", 0.7072, 0.1604, 0.7787], ["O", 0.5985, 0.5735, 0.505], ["O", 0.8883, 0.8477, 0.2908], ["O", 0.5628, 0.4694, 0.2912], ["O", 0.6422, 0.7575, 0.6851], ["O", 0.302, 0.979, 0.8511], ["Si", 0.256, 0.8657, 0.4781], ["O", 0.3302, 0.3096, 0.8683], ["Al", 0.2625, 0.5082, 0.0525], ["Al", 0.9144, 0.6593, 0.7225], ["Si", 0.8684, 0.9817, 0.3055], ["O", 0.844, 0.3756, 0.868], ["Al", 0.4026, 0.2595, 0.4232], ["O", 0.936, 0.4034, 0.4715], ["O", 0.2984, 0.9152, 0.6053], ["Al", 0.2917, 0.4586, 0.3084], ["O", 0.1386, 0.1506, 0.8424], ["O", 0.384, 0.5166, 0.413], ["O", 0.5104, 0.36, 0.4951], ["O", 0.3516, 0.8982, 0.3825], ["O", 0.1234, 0.5307, 0.5672], ["O", 0.7073, 0.3378, 0.4002], ["O", 0.3497, 0.5233, 0.1801], ["Si", 0.6611, 0.6971, 0.0376], ["O", 0.1299, 0.9042, 0.4459], ["Al", 0.5782, 0.301, 0.6207], ["Al", 0.9759, 0.4615, 0.9008], ["Al", 0.4138, 0.0455, 0.5995], ["Al", 0.4155, 0.2096, 0.7972], ["O", 0.9912, 0.5773, 0.8149], ["O", 0.7478, 0.4223, 0.1354], ["O", 0.154, 0.5204, 0.341], ["Al", 0.8688, 0.7153, 0.358], ["Al", 0.6241, 0.0472, 0.7031], ["O", 0.3365, 0.1495, 0.6836], ["Al", 0.699, 0.9071, 0.4822], ["O", 0.8797, 0.0509, 0.1807], ["O", 0.5019, 0.1147, 0.8758], ["Al", 0.8221, 0.3451, 0.0204], ["O", 0.7367, 0.0076, 0.3635], ["O", 0.0962, 0.1739, 0.1916], ["O", 0.1807, 0.6355, 0.0406], ["Al", 0.7918, 0.2855, 0.7613], ["Al", 0.841, 0.5482, 0.1336], ["O", 0.5624, 0.6049, 0.0719], ["Al", 0.7631, 0.1473, 0.1148], ["O", 0.7346, 0.9861, 0.613], ["O", 0.3019, 0.5003, 0.7122], ["Al", 0.4889, 0.8321, 0.3493], ["O", 0.4143, 0.7853, 0.8234], ["O", 0.9152, 0.2068, 0.7075], ["Si", 0.5186, 0.49, 0.4314], ["O", 0.3308, 0.0881, 0.2141], ["Al", 0.4908, 0.5844, 0.2012], ["O", 0.1776, 0.7642, 0.2464], ["O", 0.5253, 0.169, 0.3617], ["O", 0.8131, 0.5983, 0.6363], ["Al", 0.2233, 0.4261, 0.6125], ["O", 0.6448, 0.7359, 0.8981], ["O", 0.9583, 0.9816, 0.6159], ["Al", 0.3216, 0.0118, 0.0798], ["Al", 0.1498, 0.6723, 0.6127], ["O", 0.4899, 0.6998, 0.2921], ["O", 0.7066, 0.2155, 0.2344], ["O", 0.7095, 0.2367, 0.994], ["Al", 0.8532, 0.0922, 0.6126], ["O", 0.2563, 0.1405, 0.0242], ["O", 0.6681, 0.042, 0.0597], ["O", 0.2332, 0.7175, 0.7304], ["O", 0.7956, 0.1793, 0.5028], ["O", 0.0217, 0.7434, 0.6439], ["Al", 0.6992, 0.6645, 0.5705]]}, "structure_after_r2scan": {"lattice_angstrom": [[11.922, -0.108, -0.146], [-0.108, 11.089, -0.388], [-0.146, -0.388, 11.594]], "sites_fractional": [["O", 0.9497, 0.4784, 0.0469], ["O", 0.9252, 0.0459, 0.4229], ["O", 0.202, 0.8957, 0.0373], ["O", 0.4926, 0.3082, 0.7509], ["Al", 0.1335, 0.693, 0.3638], ["O", 0.218, 0.3485, 0.064], ["Al", 0.3502, 0.6263, 0.8127], ["O", 0.8013, 0.6825, 0.0602], ["Al", 0.1091, 0.0184, 0.943], ["O", 0.9972, 0.6455, 0.408], ["O", 0.6512, 0.832, 0.1293], ["O", 0.5704, 0.1371, 0.595], ["Al", 0.4005, 0.4173, 0.813], ["O", 0.4899, 0.5493, 0.7775], ["Al", 0.1913, 0.259, 0.9267], ["O", 0.1615, 0.0868, 0.4748], ["Al", 0.0476, 0.2375, 0.7485], ["Al", 0.1796, 0.758, 0.0964], ["Al", 0.4593, 0.9355, 0.8516], ["Al", 0.6667, 0.2434, 0.385], ["Al", 0.5607, 0.6823, 0.7965], ["Si", 0.9823, 0.1267, 0.1362], ["Al", 0.8064, 0.3947, 0.5304], ["Al", 0.2254, 0.8712, 0.78], ["O", 0.0884, 0.9014, 0.8286], ["Al", 0.0517, 0.9945, 0.4849], ["Al", 0.6473, 0.1148, 0.9275], ["O", 0.1492, 0.2627, 0.6487], ["Al", 0.0426, 0.4958, 0.441], ["O", 0.9041, 0.2384, 0.1041], ["O", 0.49, 0.9624, 0.262], ["Al", 0.2535, 0.1741, 0.5556], ["O", 0.8691, 0.8012, 0.7617], ["O", 0.9944, 0.0293, 0.0301], ["O", 0.7223, 0.367, 0.6593], ["O", 0.0893, 0.3604, 0.8578], ["Al", 0.9919, 0.8775, 0.7121], ["Al", 0.7211, 0.439, 0.2603], ["O", 0.8194, 0.5781, 0.2773], ["O", 0.7606, 0.7645, 0.4685], ["O", 0.5513, 0.9132, 0.4799], ["O", 0.682, 0.9678, 0.843], ["Al", 0.5595, 0.9467, 0.1265], ["Al", 0.7356, 0.8257, 0.8135], ["O", 0.2276, 0.7047, 0.5027], ["O", 0.3852, 0.1287, 0.4414], ["O", 0.2974, 0.3233, 0.5243], ["O", 0.298, 0.3036, 0.2878], ["O", 0.5061, 0.958, 0.7008], ["O", 0.4528, 0.9333, 0.0181], ["O", 0.3543, 0.5219, 0.9302], ["Al", 0.2315, 0.2172, 0.164], ["Al", 0.4289, 0.1028, 0.2945], ["O", 0.6939, 0.174, 0.7835], ["O", 0.5821, 0.5971, 0.5096], ["O", 0.8962, 0.8394, 0.2971], ["O", 0.5806, 0.4966, 0.2825], ["O", 0.6574, 0.7404, 0.698], ["O", 0.3132, 0.9724, 0.8606], ["Si", 0.2336, 0.8554, 0.5076], ["O", 0.3193, 0.2807, 0.8547], ["Al", 0.2673, 0.5021, 0.0474], ["Al", 0.9156, 0.6498, 0.7018], ["Si", 0.8544, 0.9758, 0.3123], ["O", 0.8644, 0.3631, 0.8731], ["Al", 0.4034, 0.2984, 0.4208], ["O", 0.9348, 0.4002, 0.465], ["O", 0.2139, 0.9043, 0.637], ["Al", 0.2946, 0.4637, 0.3016], ["O", 0.0969, 0.1395, 0.8462], ["O", 0.4135, 0.468, 0.3977], ["O", 0.5331, 0.3551, 0.5097], ["O", 0.3507, 0.9, 0.4594], ["O", 0.1198, 0.5111, 0.5781], ["O", 0.6997, 0.4168, 0.4181], ["O", 0.3526, 0.5262, 0.177], ["Si", 0.6698, 0.7113, 0.0519], ["O", 0.1147, 0.8598, 0.4326], ["Al", 0.5856, 0.2931, 0.6375], ["Al", 0.9881, 0.4662, 0.9007], ["Al", 0.4531, 0.0284, 0.5627], ["Al", 0.4107, 0.1768, 0.7866], ["O", 0.9721, 0.5729, 0.8062], ["O", 0.7537, 0.4411, 0.1123], ["O", 0.1624, 0.5214, 0.3473], ["Al", 0.8659, 0.7068, 0.3662], ["Al", 0.6395, 0.0417, 0.6996], ["O", 0.3506, 0.1134, 0.6548], ["Al", 0.6948, 0.9115, 0.4735], ["O", 0.871, 0.0624, 0.2045], ["O", 0.5017, 0.1035, 0.8818], ["Al", 0.8358, 0.3462, 0.0205], ["O", 0.7265, 0.9865, 0.3503], ["O", 0.0944, 0.1698, 0.2043], ["O", 0.1752, 0.6194, 0.0245], ["Al", 0.7953, 0.2827, 0.7599], ["Al", 0.8513, 0.5628, 0.1256], ["O", 0.5732, 0.6148, 0.0797], ["Al", 0.756, 0.168, 0.1353], ["O", 0.7497, 0.9958, 0.5994], ["O", 0.2966, 0.4879, 0.7219], ["Al", 0.4634, 0.8522, 0.3649], ["O", 0.4418, 0.7683, 0.8289], ["O", 0.9094, 0.2149, 0.6818], ["Si", 0.553, 0.4798, 0.4269], ["O", 0.3391, 0.0993, 0.1726], ["Al", 0.4923, 0.5949, 0.2013], ["O", 0.1755, 0.7488, 0.2394], ["O", 0.5268, 0.2237, 0.3252], ["O", 0.8186, 0.5753, 0.6004], ["Al", 0.2141, 0.4019, 0.6238], ["O", 0.6612, 0.7316, 0.9087], ["O", 0.9769, 0.992, 0.6172], ["Al", 0.3184, 0.0032, 0.0357], ["Al", 0.1585, 0.6589, 0.6312], ["O", 0.4665, 0.7158, 0.2951], ["O", 0.7304, 0.2697, 0.2533], ["O", 0.727, 0.233, 0.9988], ["Al", 0.8581, 0.1049, 0.5621], ["O", 0.2185, 0.1251, 0.011], ["O", 0.6456, 0.0652, 0.0836], ["O", 0.2357, 0.7108, 0.7588], ["O", 0.7728, 0.2178, 0.4914], ["O", 0.029, 0.7337, 0.6433], ["Al", 0.7015, 0.6642, 0.5683]]}, "run_times": ["r²SCAN and HSE06 on the channel's crystal in our DFT code (8 atoms): 40 s on 16 vCPUs (AMD EPYC).", "melt and quench of the insulator on the channel with PET-MAD, 10 runs (247 atoms): 710 to 1,237 s each on 16 vCPUs (AMD EPYC, Intel Xeon).", "r²SCAN relaxation of the stack in our DFT code, 10 runs (247 atoms): 106 to 240 s each on 16 vCPUs (AMD EPYC).", "melt, quench and vibrations of the glass with PET-MAD, on its energy's gradient, 6 runs (125 atoms): 4,463 to 4,611 s each on 4 vCPUs (AMD EPYC).", "r²SCAN relaxation of the glass in our DFT code, 6 runs (125 atoms): 143 to 1,448 s each on 16 vCPUs (AMD EPYC, Intel Xeon).", "levels of the glass in our DFT code, once with HSE06 and twice with dielectric-dependent PBE0, 6 runs (125 atoms): 157 to 767 s each on 16 vCPUs (AMD EPYC, Intel Xeon)."]}